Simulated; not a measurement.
{"property": "formation energy and charge levels of a defect in a 2D semiconductor or insulator", "host": "monolayer WS₂ (2H) under 4% biaxial tension", "formula": "WS2", "defect": "Fe on a site of W", "symbol": "Fe_W", "series": ["Atoms on a site of W, in monolayer WS₂ under 4% biaxial tension, with what is put in changing", "Fe_W in monolayer WS₂, with the biaxial strain changing"], "method": "Plane-wave PAW DFT in our DFT code, on a free-standing monolayer that repeats only in its plane, with no symmetry and no vibrations. r²SCAN+rVV10 made 72 rough relaxations in a cell of 48 sites at one k-point, from different sites, remade bonds, random moves and net spins, and from the lowest neutral shapes among 120 relaxations in a learned potential. The search had no starts from the learned potential PET-MAD. In 3,051 other cases its starts gave a neutral form over 0.1 eV (4% of a typical gap) below the other first starts' in 1.0%, and such a form of another defect in 2.4%. That test covered only neutral states. r²SCAN+rVV10 relaxed the lowest few at each charge in the main cell of 108 sites at Γ, and HSE06, which has no dispersion here, relaxed the lowest few of those, and each charge's shape at the next. r²SCAN+rVV10 also tried HSE06's lowest. rev-vdW-DF2 relaxed only r²SCAN+rVV10's lowest, or failing that HSE06's. Each of these three functionals has its own lattice, which is strained and held. Forces were brought under 0.025 eV/Å. The charges from −2 to +2 were tried. The screened hybrid is a single point on HSE06's structure. It is r²SCAN with a share of exact exchange that follows the sheet's calculated screening, from 6% at short range to 100% at long range. Spin–orbit coupling is only in the values that name it, which are single points with any moment along the normal. Each listed charge's lowest state in the main cell was tested by our DFT code's search for lower electronic states. A charged cell is corrected to a lone defect by our own form of the dielectric-slab correction (after Komsa and others, Phys. Rev. X 4, 031044), with r²SCAN+rVV10's static polarisabilities and the far atoms' potentials.", "lab_check_and_known_error": "This kind missed its lab check for levels, sites and ionisation energies, and passed it for the type of doping. The levels were measured by tunnelling in Mo and W dichalcogenides on substrates, while these sheets are free, and are themselves uncertain by 0.1 to 0.35 eV. With spin–orbit shifts added, HSE06's one-electron levels missed 21 measured depths by 0.30 eV on average (14% of the gap, against a mark of 10%), mostly by being shallower, and ordered 87% of clearly different pairs rightly. Its charge transition levels missed 12 by 0.29 eV (15%), the screened hybrid's by 0.27 (14%), and both ordered only 55% rightly. HSE06 had the measured type of doping in 24 of 26 cases, and the site, shape or spin in 10 of 14, some of them measured on thicker crystals, and two hosts' ionisation energies missed by 3% on average. Before doubtful measurements were set aside those were 25 of 29, 10 of 15 and, for three hosts, 6%. No formation energy was checked against a measurement. In r²SCAN+rVV10, and mostly in Mo and W dichalcogenides, a cell about twice as large moved formation energies and levels by 0.02 eV on average (under 1% of the mean energy or gap), though a shallow carrier's can move by 0.2. In that functional VASP repeated 49 formation energies to 0.02 eV on average (0.7% of their mean size), and 99 levels to under 0.01 eV (0.3% of the gap). In 59 cases from across this kind, a search with three times the starts found an HSE06 state that was over 0.1 eV lower (4% of a typical gap) at 10 of 195 charges, by up to 0.85 eV, though at none in a Mo or W dichalcogenide.", "definitions": "A defect counts as named while its guests stay near their sites and no other atom leaves its own by most of a bond. Other defects of the same atoms, such as swaps, weren't searched in full. Charge transition levels are thermodynamic, between the lowest shapes and spins found at each charge, and include the weakly screened energy of charging a sheet in vacuum. Of the band gaps, only the screened hybrid's and G₀W₀'s have that energy too, so a level just beyond another method's edge (a negative depth) can be inside a free sheet's gap. The screened hybrid's depths can be a few tenths of an eV too large, as its gap is mostly wider than G₀W₀'s and lacks spin–orbit coupling. A substrate or a dielectric would narrow the gap, and make donors and acceptors shallower. A carrier spreads over the cell if its mean weight on the outer half of the atoms is over 60% of that on all. A charge that is only such a carrier isn't counted, and a method that doesn't hold a charge has no value for its levels. A defect that is positive at mid-gap acts as a donor, and one that is negative as an acceptor, while a neutral one may still be a deep trap. There two charges are given where a level lies within 0.1 eV, and a neutral defect's spread carrier counts as given up. The screening length is 2π times the in-plane polarisability. One-electron levels are Kohn–Sham eigenvalues above that method's valence band, aligned by the far atoms with no charge correction. They're among the ten bands on either side of the last filled one, less those that spread over the cell. Without spin or spin–orbit coupling each holds two electrons. HSE06's solid reservoirs have r²SCAN+rVV10's cells, which are scaled to its own minimum unless they hold layers, chains or molecules. In a limit that is rich in one of the host's elements, the monolayer sets the other's, and no further compound is considered. A method in which the monolayer is unstable against its elements has no such limits. Heights count from the bent sheet, and nearest atoms are in Å from the defect's middle, with z along the normal. Moments are Hirshfeld's. A small v is a vacancy.", "notes": ["The functionals differ over magnetic metals, and HSE06 suits them least, so formation energies from metallic Fe are less sure, though the levels don't rest on that. In HSE06, r²SCAN+rVV10 and rev-vdW-DF2 that metal has 2.9, 2.6 and 2.1 μB, and a cohesion of 3.3, 4.9 and 5.0 eV an atom.", "Fe_W(+1) is counted, in r²SCAN+rVV10 and the runs that start from it, with a net spin of 1 μB.", "Fe_W(+1) has its Fe 0.18 Å from the site in r²SCAN+rVV10, from which rev-vdW-DF2 starts, against HSE06's 0.00.", "Fe_W(+1) ended with other moments in rev-vdW-DF2 than it started with.", "Fe_W(0) has opposed moments in HSE06, which favours them, so it may be a broken-symmetry stand-in for the true spin state. Its largest moment is 3.6 μB there, and 3.3 in r²SCAN+rVV10.", "Fe_W(-1) has opposed moments in HSE06, which favours them, so it may be a broken-symmetry stand-in for the true spin state. Its largest moment is 3.6 μB there, and 3.4 in r²SCAN+rVV10.", "At the charge +2, HSE06 didn't hold a further hole at the defect.", "In HSE06 the level to the charge -2 lies well inside the conduction band, and isn't listed.", "In the screened hybrid the charge +1 is stable over less than 0.15 eV, which is within the method's error."], "host_values": {"lattice_constants_Å": {"HSE06": [3.285], "r²SCAN+rVV10": [3.297], "rev-vdW-DF2": [3.3]}, "bonds_in_HSE06_Å": {"W–S": [2.43]}, "band_gap_eV": {"HSE06": 1.38, "screened hybrid": 1.91, "r²SCAN+rVV10": 1.02, "rev-vdW-DF2": 1.01, "r²SCAN+rVV10 with spin–orbit coupling": 0.99}, "valence_band_from_the_vacuum_eV": {"HSE06": -5.89, "screened hybrid": -6.17, "r²SCAN+rVV10": -5.69, "rev-vdW-DF2": -5.74, "r²SCAN+rVV10 with spin–orbit coupling": -5.67}, "static_screening_length_in_r²SCAN+rVV10_Å": 41.2, "formation_energy_eV_per_formula_unit": {"HSE06": -2.58, "r²SCAN+rVV10": -2.39, "rev-vdW-DF2": -2.34}}, "formation_energy_when_neutral_eV": {"from bcc Fe and bcc W": {"HSE06": 2.85, "r²SCAN+rVV10": 2.92, "rev-vdW-DF2": 3.12}, "on the two limits": "They are lower bounds, since a guest's own compounds with the host's elements may form first, which can raise them by several eV.", "W-rich, with Fe from bcc Fe": {"HSE06": 2.85, "r²SCAN+rVV10": 2.92, "rev-vdW-DF2": 3.12}, "S-rich, with Fe from bcc Fe": {"HSE06": 0.27, "r²SCAN+rVV10": 0.52, "rev-vdW-DF2": 0.77}}, "charge_with_the_Fermi_level_at_mid_gap": {"HSE06": "0", "screened hybrid": "0", "r²SCAN+rVV10": "0", "rev-vdW-DF2": "0"}, "charges_stable_within_the_gap": {"HSE06": [0, -1], "screened hybrid": [1, 0, -1]}, "charge_transition_levels": [{"transition": "(+1/0)", "caution": "Some of these results are doubtful; see the notes after them.", "from_the_vacuum_eV": {"HSE06": -6.13, "screened hybrid": -6.12, "r²SCAN+rVV10": -6.04, "rev-vdW-DF2": -5.61, "r²SCAN+rVV10 with spin–orbit coupling": -6.03}, "above_the_valence_band_eV": {"HSE06": -0.24, "screened hybrid": 0.04, "r²SCAN+rVV10": -0.35, "rev-vdW-DF2": 0.13, "r²SCAN+rVV10 with spin–orbit coupling": -0.36}, "below_the_conduction_band_eV": {"HSE06": 1.62, "screened hybrid": 1.86, "r²SCAN+rVV10": 1.37, "rev-vdW-DF2": 0.88, "r²SCAN+rVV10 with spin–orbit coupling": 1.34}, "notes_on_the_results": {"caution": ["At the charge +1, r²SCAN+rVV10 has another shape or spin than HSE06, and rev-vdW-DF2 starts from that. At the charge +1 the carrier is lower when spread over the cell in r²SCAN+rVV10, where a higher state that holds it is counted."]}}, {"transition": "(0/-1)", "from_the_vacuum_eV": {"HSE06": -4.91, "screened hybrid": -4.91, "r²SCAN+rVV10": -4.91, "rev-vdW-DF2": -4.92, "r²SCAN+rVV10 with spin–orbit coupling": -4.91}, "above_the_valence_band_eV": {"HSE06": 0.98, "screened hybrid": 1.26, "r²SCAN+rVV10": 0.78, "rev-vdW-DF2": 0.82, "r²SCAN+rVV10 with spin–orbit coupling": 0.76}, "below_the_conduction_band_eV": {"HSE06": 0.4, "screened hybrid": 0.65, "r²SCAN+rVV10": 0.23, "rev-vdW-DF2": 0.19, "r²SCAN+rVV10 with spin–orbit coupling": 0.22}}], "agreement_of_the_methods": "HSE06, r²SCAN+rVV10 and rev-vdW-DF2 agree on the sign of the formation energy from the elements, and span 0.27 eV, or 9% of the largest. HSE06, screened hybrid, r²SCAN+rVV10 and rev-vdW-DF2 agree on its charge at mid-gap. From the vacuum, the 4 functionals' (+1/0) levels span 0.52 eV, or 38% of HSE06's gap. From the vacuum, the 4 functionals' (0/-1) levels span 0.01 eV, or 1% of HSE06's gap.", "states": [{"charge": 1, "method": "HSE06", "net_spin_μB": 3, "structure": "One Fe lies on a site of W, with 6 S at 2.50 Å and 6 W at 3.35 Å.", "largest_moments_μB": ["Fe 3.63", "W -0.22", "W -0.22", "W -0.22", "W -0.22", "W -0.22", "W -0.22"], "Bader_charges_e": ["Fe +1.22"], "one_electron_levels_in_the_gap_eV": {"HSE06": ["0.64 (×2): up, empty, 63% on W, 34% on S", "1.02: up, empty, 69% on W, 28% on S", "0.25: down, empty, 54% on W, 35% on S, 11% on Fe"], "r²SCAN+rVV10 with spin–orbit coupling": ["0.21: empty", "0.36 (×2): empty", "0.53: empty", "0.61: empty", "0.83: empty", "0.95: empty"]}, "charge_correction_eV": 0.69, "nearest_atoms": ["Fe 0.00 0.00 0.00", "S 0.00 2.00 1.51", "S 0.00 2.00 -1.51", "S 1.73 -1.00 1.51", "S 1.73 -1.00 -1.51", "S -1.73 -1.00 1.51", "S -1.73 -1.00 -1.51", "W -1.63 2.93 0.00", "W 1.72 -2.88 0.00", "W 3.35 -0.05 0.00", "W 1.63 2.93 0.00", "W -3.35 -0.05 0.00", "W -1.72 -2.88 0.00"], "next_states_found": [{"higher_by_eV": {"HSE06": 0.31}, "net_spin_μB": 1, "structure": "One Fe lies 0.14 Å sideways from a site of W, with 6 S at 2.37 (×4) and 2.63 (×2) Å and 6 W at 3.23 (×2), 3.32 (×2) and 3.46 (×2) Å. Its moments are opposed (a broken-symmetry state), so this isn't a true gap between multiplets."}]}, {"charge": 0, "method": "HSE06", "net_spin_μB": 2, "structure": "One Fe lies on a site of W, with 6 S at 2.50 Å and 6 W at 3.34 Å.", "largest_moments_μB": ["Fe 3.59", "W -0.32", "W -0.32", "W -0.32", "W -0.32", "W -0.32", "W -0.32"], "Bader_charges_e": ["Fe +1.21"], "one_electron_levels_in_the_gap_eV": {"HSE06": ["0.87 (×2): up, empty, 62% on W, 34% on S", "1.19: up, empty, 71% on W, 26% on S"], "r²SCAN+rVV10 with spin–orbit coupling": ["0.41: empty", "0.54: empty", "0.75: empty"]}, "nearest_atoms": ["Fe 0.00 0.00 0.00", "S 0.00 1.98 -1.51", "S -1.72 -0.99 1.52", "S 0.00 1.98 1.52", "S 1.72 -0.99 -1.51", "S -1.72 -0.99 -1.51", "S 1.72 -0.99 1.52", "W 1.63 2.92 0.00", "W -3.34 -0.04 0.00", "W -1.71 -2.87 0.00", "W -1.63 2.92 0.00", "W 1.71 -2.87 0.00", "W 3.34 -0.04 0.00"], "next_states_found": [{"higher_by_eV": {"HSE06": 0.18}, "net_spin_μB": 4, "structure": "One Fe lies 0.12 Å sideways from a site of W, with 6 S at 2.46 (×2) and 2.52 (×4) Å and 6 W at 3.27 (×2), 3.33 (×2) and 3.46 (×2) Å."}, {"higher_by_eV": {"HSE06": 0.53}, "net_spin_μB": 6, "structure": "One Fe lies 0.12 Å sideways from a site of W, with 6 S at 2.48 (×4) and 2.55 (×2) Å and 6 W at 3.23 (×2), 3.40 (×2) and 3.47 (×2) Å."}]}, {"charge": -1, "method": "HSE06", "net_spin_μB": 3, "structure": "One Fe lies on a site of W, with 6 S at 2.49 Å and 6 W at 3.33 (×4) and 3.37 (×2) Å.", "largest_moments_μB": ["Fe 3.63", "W -0.35", "W -0.35", "W -0.24", "W -0.24", "S 0.07", "S 0.07"], "Bader_charges_e": ["Fe +1.23"], "one_electron_levels_in_the_gap_eV": {"HSE06": ["0.36: up, filled, 62% on W, 34% on S", "1.05: up, empty, 61% on W, 35% on S", "1.21: up, empty, 70% on W, 27% on S", "0.22: down, filled, 50% on W, 34% on S, 16% on Fe"], "r²SCAN+rVV10 with spin–orbit coupling": ["0.02: filled", "0.20: filled", "0.37: filled", "0.66: empty", "0.79: empty"]}, "charge_correction_eV": 0.74, "nearest_atoms": ["Fe 0.00 0.00 0.00", "S 0.03 1.98 -1.51", "S 0.03 1.98 1.51", "S 1.73 -0.96 1.51", "S 1.73 -0.96 -1.51", "S -1.72 -0.99 1.52", "S -1.72 -0.99 -1.52", "W -1.69 -2.86 0.00", "W -3.33 -0.03 0.00", "W -1.58 2.93 0.00", "W 1.75 -2.83 0.00", "W 3.37 0.04 0.00", "W 1.71 2.90 0.00"], "next_states_found": [{"higher_by_eV": {"HSE06": 0.14}, "net_spin_μB": 5, "structure": "One Fe lies 0.07 Å sideways from a site of W, with 6 S at 2.48 (×2), 2.50 (×2) and 2.53 (×2) Å and 6 W at 3.29 (×2), 3.36, 3.38 and 3.41 (×2) Å."}, {"higher_by_eV": {"HSE06": 0.56}, "net_spin_μB": 3, "structure": "One Fe lies 0.19 Å sideways from a site of W, with 6 S at 2.34 (×2), 2.36 (×2) and 2.67 (×2) Å and 5 W at 3.21 (×2), 3.27, 3.37 and 3.48 Å."}]}], "lowest_neutral_shapes_of_the_search": [{"method": "r²SCAN+rVV10, roughly, in the small cell", "above_the_lowest_eV": 0.0, "net_spin_μB": 2, "structure": "One Fe lies on a site of W, with 6 S at 2.49 Å and 6 W at 3.33 Å."}, {"method": "r²SCAN+rVV10, roughly, in the small cell", "above_the_lowest_eV": 0.68, "net_spin_μB": 0, "structure": "One Fe lies 0.26 Å sideways from a site of W, with 6 S at 2.27 (×2) and 2.35 (×4) Å and 4 W at 3.11 (×2) and 3.27 (×2) Å."}, {"method": "r²SCAN+rVV10, roughly, in the small cell", "above_the_lowest_eV": 0.76, "net_spin_μB": 0, "structure": "One Fe lies 0.25 Å along the normal and 0.32 Å sideways from a site of W, with 5 S at 2.24 (×2), 2.33 (×2) and 2.35 Å and 4 W at 3.06 (×2) and 3.30 (×2) Å. From it, that site's other neighbours are 1 S at 3.26 Å."}], "run_times": ["r²SCAN+rVV10 single point in our DFT code (48 atoms): 14 s on 4 vCPUs (AMD EPYC).", "r²SCAN+rVV10 rough relaxations of the search, up to eight in turn, in our DFT code, 18 runs (48 atoms): 59 to 1,076 s each on 4 vCPUs (AMD EPYC 9755).", "relaxations with a learned potential, and not DFT (48 atoms): 2 s on one shared H100.", "r²SCAN+rVV10 single point in our DFT code, 6 runs (108 atoms): 60 to 148 s each on 16 vCPUs (AMD EPYC 9755, Intel Xeon, Intel Xeon 6975P-C).", "r²SCAN+rVV10 relaxation in our DFT code, 12 runs (108 atoms): 177 to 349 s each on 16 vCPUs (AMD EPYC 9755, Intel Xeon 6975P-C).", "HSE06 single point in our DFT code (108 atoms): 100 s on 16 vCPUs (AMD EPYC).", "HSE06 relaxation in our DFT code, 14 runs (108 atoms): 14 to 33 s each on one H100.", "HSE06 search for a lower electronic state in our DFT code, 4 runs (108 atoms): 38 to 44 s each on one H100.", "r²SCAN+rVV10 search for a lower electronic state in our DFT code, 4 runs (108 atoms): 398 to 474 s each on 16 vCPUs (AMD EPYC 9755).", "screened hybrid single point in our DFT code (108 atoms): 24 s on one H100.", "screened hybrid single point with a search for a lower electronic state in our DFT code, 4 runs (108 atoms): 92 to 121 s each on one H100.", "rev-vdW-DF2 single point in our DFT code (108 atoms): 43 s on 16 vCPUs (Intel Xeon).", "rev-vdW-DF2 relaxation with a search for a lower electronic state in our DFT code, 4 runs (108 atoms): 210 to 298 s each on 16 vCPUs (AMD EPYC 9755).", "r²SCAN+rVV10 spin–orbit single point in our DFT code (108 atoms): 14 s on one H100.", "r²SCAN+rVV10 spin–orbit single point with a search for a lower electronic state in our DFT code, 4 runs (108 atoms): 34 to 40 s each on one H100."]}